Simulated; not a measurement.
{"formula": "CaFeSn2O6", "space_group": "P4_2/nmc", "property": "magnetocrystalline anisotropy and orbital moments", "method": {"name": "r²SCAN with spin–orbit coupling, by second variation with a local stand-in for r²SCAN's exchange–correlation kernel in the spins' response", "program": "dft", "known_error": "On insulators with first-row d³ or high-spin d⁵ ions in our tests, it missed the measured anisotropy by up to 0.35 meV per magnetic atom."}, "notes": ["These values belong to the calculated collinear order, which may well not be the real one, and another order would have others.", "The finest k-mesh has 1,000 points, with 253 empty bands and a smearing of 0.1 eV.", "An element's sites are numbered as they come in the structure.", "The remaining notes are on the crystal's structure and ground state.", "In our tests on oxides, the gap in r²SCAN with a U missed measured ones by 0.5 eV on average, and was about as often too wide as too narrow.", "r²SCAN+U can choose the wrong magnetic order, or give one to a crystal that really has none."], "caution": "Some of these results are doubtful; see the notes after them.", "structure": {"origin_choice": 2, "cell": {"a": 7.767, "c": 7.843}, "sites": [["Ca", "4d", 0.25, 0.25, 0.2203], ["Fe", "2a", 0.75, 0.25, 0.75], ["Fe", "2b", 0.75, 0.25, 0.25], ["Sn", "8e", 0, 0, 0], ["O", "8f", 0.0635, 0.9365, 0.25], ["O", "8g", 0.25, 0.0679, 0.9602], ["O", "8g", 0.25, 0.5454, 0.5844]], "relaxed_in": "r²SCAN+U (U = 2.5 eV on Fe)", "starting_structure": "a calculated one from the Open Quantum Materials Database"}, "values": {"anisotropy_constant_MJ_per_m3": null}, "ground_state": {"method": "r²SCAN+U", "program": "dft", "energy_above_hull_meV_per_atom": 6, "magnetic_order": "ferromagnetic", "kind_of_order_is_decided_in_this_method": false}, "notes_on_the_results": {"notes": ["None of the figures below is given as a value, since r²SCAN loses the gap that the crystal has in its ground state.", "Spin–orbit coupling is added to the collinear state by second variation. In r²SCAN the spin moments within atomic spheres are Fe1 3.38, Fe2 3.37, O1 0.05, O3 0.06 μB. This calculation leaves out the U, so its moments and gap differ from the ground state's. The net spin moment gives μ₀M = 0.40 T.", "The easy axis comes out as c. Spins at right angles to it, along a, cost 1.80 meV per magnetic atom more, so K = 2.43 MJ/m³, to within about 3.22 from the k-points and their smearing.", "Orbital moments within atomic spheres, in second variation, with the spins along c and then along a, and positive where parallel to the atom's spin: Fe1 0.265 and 0.078; Fe2 0.062 and 0.025 μB.", "The remaining notes are on the crystal's structure and ground state.", "The lowest calculated mixture of competing phases rests on the fitted energy of Fe, with which that metal's compounds are usually off by 0.1 eV for each of its atoms, and seldom by over 0.3. Alloys and other metal-rich compounds of Fe are left out in r²SCAN+U, and one of them might lower the mixture.", "The magnetic order is undecided, since the lowest states are too close to rank with confidence.", "The gap depends on the order: in r²SCAN+U and on the same k-points, another state, with opposed spins and no net moment, has a gap that is 0.09 eV wider."]}, "run_times": {"this_property": ["r²SCAN single point with force-theorem magnetic anisotropy, 3 runs (40 atoms, spin-polarised): from 62 s (3×3×3 k-mesh) to 9.9 min (5×5×5 k-mesh, 10×10×10 k-mesh for the non-self-consistent bands) on 16 vCPUs (AMD EPYC), summing to 14 min.", "pymatgen, Ewald sums of magnetic dipoles: 1 s on 4 vCPUs (AMD EPYC).", "Together these used 3.8 vCPU-hours."]}}